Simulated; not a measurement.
{"formula": "Na2Ru2O7", "space_group": "C2/m", "property": "relaxed structure and formation energy", "method": {"name": "r²SCAN", "program": "dft", "known_error": "On oxides and halides in our tests, it missed measured formation enthalpies by 0.07 eV per atom and volumes by 1% on average. Its competing phases and elements may have used any of our builds. Put on one zero, their energies agreed within 0.13 meV per atom in nine of ten, but about one magnetic run in fifty ended in another state."}, "notes": ["A learned potential took the relaxation's first steps, and DFT finished it. No distortion of lower symmetry was looked for, except any that an order of spins or orbitals brings, so the crystal may be unstable against one.", "The hull is built from a list of measured and predicted phases of these elements, in the same method. Most of those were relaxed by a learned potential and then loosely by DFT, which in a few left the potential's cell as it was.", "In our tests the cohesive energies of 22 transition metals missed by 0.4 eV per atom on average, and a compound carries its elements' errors in proportion.", "A label such as O1 counts that element's sites, in the structure's order.", "The formation energy is relative to bcc Na, hcp Ru and O₂ molecules.", "Our list of phases has no other structure of this formula, so none was compared.", "Its gap is called direct or indirect in the zone of the magnetic cell, which is twice as large as the crystal's primitive cell and folds its bands.", "The calculation leaves out spin–orbit coupling, which is strong on Ru, and can change or remove the moments, and with them the order and any gap.", "r²SCAN can choose the wrong magnetic order, or give one to a crystal that really has none."], "caution": "Some of these results are doubtful; see the notes after them.", "structure": {"cell": {"a": 6.292, "b": 9.823, "c": 5.502, "beta": 101.4}, "sites": [["Na", "4g", 0, 0.3185, 0], ["Ru", "4i", 0.2557, 0, 0.3817], ["O", "2c", 0, 0, 0.5], ["O", "4i", 0.4312, 0, 0.6924], ["O", "8j", 0.2134, 0.1496, 0.2109]], "relaxed_in": "r²SCAN", "before_relaxation": {"source": "a calculated one from the Alexandria database", "space_group": "C2/m", "cell": {"a": 6.321, "b": 10.087, "c": 5.622, "beta": 101.26}, "sites": [["Na", "4g", 0, 0.3178, 0], ["Ru", "4i", 0.2526, 0, 0.3822], ["O", "2c", 0, 0, 0.5], ["O", "4i", 0.4306, 0, 0.6894], ["O", "8j", 0.2131, 0.1481, 0.21]]}}, "values": {"formation_energy_eV_per_atom": -1.263, "energy_above_hull_meV_per_atom": 21, "cohesive_energy_eV_per_atom": 4.41, "band_gap_eV": 0.9, "gap_is_direct": true, "least_direct_gap_eV": 0.9, "density_g_per_cm3": 3.59, "volume_Å3_per_atom": 15.15, "magnetic_order": "antiferromagnetic", "kind_of_order_is_decided_in_this_method": true, "net_moment_μB_per_formula_unit": 0.0, "dimensions_of_bonding": 3, "is_polar": false, "nearest_neighbours_Å": {"Ru–O": 1.74, "Na–O": 2.3}, "neighbours": {"Na": "6 O (2 at 2.30, 2 at 2.35 and 2 at 2.44 Å)", "Ru": "5 O (4 at 1.74 to 1.85 and 1 at 2.09 Å) [RuO₅ trigonal bipyramid]", "O1": "2 Ru at 1.85 Å (180° apart)", "O2": "2 Ru at 1.84 and 2.09 Å (104° apart) and 2 Na at 2.44 Å", "O3": "1 Ru at 1.74 Å and 2 Na at 2.30 and 2.35 Å"}, "shortest_distances_of_other_pairs_Å": {"Ru–Ru": 3.09, "Na–Ru": 3.35, "Na–Na": 3.42}, "lowest_mixture_of_other_formulas": [{"formula": "NaRuO3", "space_group": "R-3", "share_of_atoms": 0.909, "formation_energy_eV_per_atom": -1.409, "structure_is_from": "our own calculations"}, {"formula": "O2", "space_group": "C2/m", "share_of_atoms": 0.091, "formation_energy_eV_per_atom": -0.028, "structure_is_from": "the Materials Project"}], "energy_above_that_mixture_meV_per_atom": 21}, "notes_on_the_results": {"notes": ["Through its 6 O, Na shares edges with 3 Na and 2 Ru, and corners with 4 Ru. Through its 5 O, Ru shares edges with 2 Na and 1 Ru, and corners with 4 Na and 1 Ru (Ru–O–Ru 180°).", "The relaxed crystal is itself among the listed phases, one from Alexandria.", "Without a U, the gap in r²SCAN of a compound with moments on an open d shell can be several times too narrow."]}, "run_times": {"relaxation_and_ground_state": ["The learned potential PET-MAD, first guess at the structure, which DFT may not use (11 atoms): 7 s on 4 vCPUs (AMD EPYC).", "r²SCAN single point, 2 runs (11 atoms): 10 s (160 k-points, light settings) and 15 s (64 k-points, spin-polarised) on 4 vCPUs (Intel Xeon).", "r²SCAN single point, 18 runs (spin-polarised): from 4 s (11 atoms, 160 k-points, light settings) to 25 s (22 atoms, 90 k-points, light settings) on 16 vCPUs (Intel Xeon), summing to 3.6 min.", "r²SCAN relaxation, 4 runs: from 9 s (11 atoms, 240 k-points, 7 steps) to 37 s (22 atoms, 60 k-points, spin-polarised, 7 steps) on 16 vCPUs (Intel Xeon), summing to 94 s.", "r²SCAN single point with band energies, 2 runs (22 atoms, 120 k-points, spin-polarised): 12 s (bands at 20 k-points) and 26 s (bands at 130 k-points) on 16 vCPUs (Intel Xeon).", "Together these used 95 vCPU-minutes."]}}